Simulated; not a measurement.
{"property": "formation energy and charge levels of a defect in a 2D semiconductor or insulator", "host": "monolayer GaSe (GaSe type)", "formula": "GaSe", "defect": "As on a site of Se", "symbol": "As_Se", "series": ["Atoms on a site of Se, in monolayer GaSe, with what is put in changing", "Monolayers with As on the site of an anion, with the host changing"], "method": "Plane-wave PAW DFT in our DFT code, on a free-standing monolayer that repeats only in its plane, with no symmetry and no vibrations. r²SCAN+rVV10 made 59 rough relaxations in a cell of 48 sites at one k-point, from different sites, remade bonds, random moves and net spins, and from the lowest neutral shapes among 120 relaxations in the learned potential PET-MAD and in another. r²SCAN+rVV10 relaxed the lowest few at each charge in the main cell of 144 sites at Γ, and HSE06, which has no dispersion here, relaxed the lowest few of those, and each charge's shape at the next. r²SCAN+rVV10 also tried HSE06's lowest. rev-vdW-DF2 relaxed only r²SCAN+rVV10's lowest, or failing that HSE06's. Each of these three functionals has its own lattice, which is held. Forces were brought under 0.025 eV/Å. The charges from −2 to +2 were tried. The screened hybrid is a single point on HSE06's structure. It is r²SCAN with a share of exact exchange that follows the sheet's calculated screening, from 13% at short range to 100% at long range. Spin–orbit coupling is only in the values that name it, which are single points with any moment along the normal. Each listed charge's lowest state in the main cell was tested by our DFT code's search for lower electronic states. A charged cell is corrected to a lone defect by our own form of the dielectric-slab correction (after Komsa and others, Phys. Rev. X 4, 031044), with r²SCAN+rVV10's static polarisabilities and the far atoms' potentials.", "lab_check_and_known_error": "This kind missed its lab check for levels, sites and ionisation energies, and passed it for the type of doping. The levels were measured by tunnelling in Mo and W dichalcogenides on substrates, while these sheets are free, and are themselves uncertain by 0.1 to 0.35 eV. With spin–orbit shifts added, HSE06's one-electron levels missed 21 measured depths by 0.30 eV on average (14% of the gap, against a mark of 10%), mostly by being shallower, and ordered 87% of clearly different pairs rightly. Its charge transition levels missed 12 by 0.29 eV (15%), the screened hybrid's by 0.27 (14%), and both ordered only 55% rightly. HSE06 had the measured type of doping in 24 of 26 cases, and the site, shape or spin in 10 of 14, some of them measured on thicker crystals, and two hosts' ionisation energies missed by 3% on average. Before doubtful measurements were set aside those were 25 of 29, 10 of 15 and, for three hosts, 6%. No formation energy was checked against a measurement. In r²SCAN+rVV10, and mostly in Mo and W dichalcogenides, a cell about twice as large moved formation energies and levels by 0.02 eV on average (under 1% of the mean energy or gap), though a shallow carrier's can move by 0.2. In that functional VASP repeated 49 formation energies to 0.02 eV on average (0.7% of their mean size), and 99 levels to under 0.01 eV (0.3% of the gap). In 59 cases from across this kind, a search with three times the starts found an HSE06 state that was over 0.1 eV lower (4% of a typical gap) at 10 of 195 charges, by up to 0.85 eV, though at none in a Mo or W dichalcogenide.", "definitions": "A defect counts as named while its guests stay near their sites and no other atom leaves its own by most of a bond. Other defects of the same atoms, such as swaps, weren't searched in full. Charge transition levels are thermodynamic, between the lowest shapes and spins found at each charge, and include the weakly screened energy of charging a sheet in vacuum. Of the band gaps, only the screened hybrid's and G₀W₀'s have that energy too, so a level just beyond another method's edge (a negative depth) can be inside a free sheet's gap. The screened hybrid's depths can be a few tenths of an eV too large, as its gap is mostly wider than G₀W₀'s and lacks spin–orbit coupling. A substrate or a dielectric would narrow the gap, and make donors and acceptors shallower. A carrier spreads over the cell if its mean weight on the outer half of the atoms is over 60% of that on all. A charge that is only such a carrier isn't counted, and a method that doesn't hold a charge has no value for its levels. A defect that is positive at mid-gap acts as a donor, and one that is negative as an acceptor, while a neutral one may still be a deep trap. There two charges are given where a level lies within 0.1 eV, and a neutral defect's spread carrier counts as given up. The screening length is 2π times the in-plane polarisability. One-electron levels are Kohn–Sham eigenvalues above that method's valence band, aligned by the far atoms with no charge correction. They're among the ten bands on either side of the last filled one, less those that spread over the cell. Without spin or spin–orbit coupling each holds two electrons. HSE06's solid reservoirs have r²SCAN+rVV10's cells, which are scaled to its own minimum unless they hold layers, chains or molecules. In a limit that is rich in one of the host's elements, the monolayer sets the other's, and no further compound is considered. A method in which the monolayer is unstable against its elements has no such limits. Heights count from the bent sheet, and nearest atoms are in Å from the defect's middle, with z along the normal. Moments are Hirshfeld's. A small v is a vacancy.", "notes": ["At the charge +2, r²SCAN+rVV10 didn't hold a further hole at the defect.", "At the charge -2, r²SCAN+rVV10 didn't hold a further electron at the defect.", "In HSE06 the charge +1 is stable over less than 0.15 eV, which is within the method's error."], "host_values": {"lattice_constants_Å": {"HSE06": [3.776], "r²SCAN+rVV10": [3.751], "rev-vdW-DF2": [3.793]}, "bonds_in_HSE06_Å": {"Ga–Ga": [2.46], "Ga–Se": [2.47]}, "band_gap_eV": {"HSE06": 2.85, "screened hybrid": 3.74, "r²SCAN+rVV10": 2.59, "rev-vdW-DF2": 1.86, "r²SCAN+rVV10 with spin–orbit coupling": 2.57, "G₀W₀ from r²SCAN, on HSE06's structure": 3.68}, "valence_band_from_the_vacuum_eV": {"HSE06": -6.31, "screened hybrid": -6.79, "r²SCAN+rVV10": -6.08, "rev-vdW-DF2": -6.02, "r²SCAN+rVV10 with spin–orbit coupling": -6.06}, "static_screening_length_in_r²SCAN+rVV10_Å": 37.5, "carriers_trapped_by_the_perfect_sheet": {"about": "In the same cells and methods, the sheet with no defect was searched for a pair of holes or of electrons that traps itself, from joined atoms and broken bonds, and in HSE06 for a single carrier, from a few distortions. A positive depth means that they are lower trapped than in the band, and a negative one that the state is metastable. No barrier to trapping was calculated, and none of this was checked against a measurement.", "states": [{"carriers": "two electrons", "structure_in_HSE06": "One Ga lies 0.44 Å inwards and 0.91 Å sideways from a site of Ga, with 2 Ga at 2.42 and 2.65 Å and 2 Se at 2.49 Å. From it, that site's other neighbours are 1 Se at 3.48 Å. One Ga lies 0.45 Å inwards and 0.92 Å sideways from a site of Ga, with 2 Ga at 2.42 and 2.65 Å and 2 Se at 2.48 and 2.50 Å. From it, that site's other neighbours are 1 Se at 3.50 Å. Those two sites are 4.51 Å apart.", "transition": "(0/-2)", "below_the_conduction_band_eV": {"HSE06": -0.55, "screened hybrid": -0.11, "r²SCAN+rVV10": -0.57}}, {"carriers": "a hole", "structure_in_HSE06": "No bond is made or broken. The largest moment is 0.08 μB, on Se.", "transition": "(+1/0)", "above_the_valence_band_eV": {"HSE06": -0.27, "screened hybrid": 0.17}}, {"carriers": "two holes", "structure_in_HSE06": "Of the host's atoms, these have drawn apart: Ga–Ga from 2.46 to 4.26 Å.", "transition": "(+2/0)", "above_the_valence_band_eV": {"HSE06": -0.57, "screened hybrid": -0.21, "r²SCAN+rVV10": -0.91}}]}, "formation_energy_eV_per_formula_unit": {"HSE06": -1.42, "r²SCAN+rVV10": -1.26, "rev-vdW-DF2": -1.06}}, "formation_energy_when_neutral_eV": {"from solid As (R-3m) and solid Se (P3_121)": {"HSE06": 1.85, "r²SCAN+rVV10": 1.8, "rev-vdW-DF2": 1.68}, "on the two limits": "They are lower bounds, since a guest's own compounds with the host's elements may form first, which can raise them by several eV.", "Ga-rich, with As from solid As (R-3m)": {"HSE06": 0.43, "r²SCAN+rVV10": 0.54, "rev-vdW-DF2": 0.63}, "Se-rich, with As from solid As (R-3m)": {"HSE06": 1.85, "r²SCAN+rVV10": 1.8, "rev-vdW-DF2": 1.68}}, "charge_with_the_Fermi_level_at_mid_gap": {"HSE06": "-1", "screened hybrid": "-1", "r²SCAN+rVV10": "-1", "rev-vdW-DF2": "-1"}, "charges_stable_within_the_gap": {"HSE06": [1, 0, -1], "screened hybrid": [1, 0, -1]}, "charge_transition_levels": [{"transition": "(+1/0)", "from_the_vacuum_eV": {"HSE06": -6.28, "screened hybrid": -6.36, "r²SCAN+rVV10": -6.18, "rev-vdW-DF2": -6.11, "r²SCAN+rVV10 with spin–orbit coupling": -6.17}, "above_the_valence_band_eV": {"HSE06": 0.03, "screened hybrid": 0.43, "r²SCAN+rVV10": -0.1, "rev-vdW-DF2": -0.1, "r²SCAN+rVV10 with spin–orbit coupling": -0.11}, "below_the_conduction_band_eV": {"HSE06": 2.82, "screened hybrid": 3.3, "r²SCAN+rVV10": 2.69, "rev-vdW-DF2": 1.96, "r²SCAN+rVV10 with spin–orbit coupling": 2.68}}, {"transition": "(0/-1)", "from_the_vacuum_eV": {"HSE06": -5.18, "screened hybrid": -5.2, "r²SCAN+rVV10": -5.16, "rev-vdW-DF2": -5.24, "r²SCAN+rVV10 with spin–orbit coupling": -5.15}, "above_the_valence_band_eV": {"HSE06": 1.13, "screened hybrid": 1.59, "r²SCAN+rVV10": 0.93, "rev-vdW-DF2": 0.78, "r²SCAN+rVV10 with spin–orbit coupling": 0.91}, "below_the_conduction_band_eV": {"HSE06": 1.72, "screened hybrid": 2.14, "r²SCAN+rVV10": 1.66, "rev-vdW-DF2": 1.09, "r²SCAN+rVV10 with spin–orbit coupling": 1.66}}], "agreement_of_the_methods": "HSE06, r²SCAN+rVV10 and rev-vdW-DF2 agree on the sign of the formation energy from the elements, and span 0.17 eV, or 9% of the largest. HSE06, screened hybrid, r²SCAN+rVV10 and rev-vdW-DF2 agree on its charge at mid-gap. From the vacuum, the 4 functionals' (+1/0) levels span 0.25 eV, or 9% of HSE06's gap. From the vacuum, the 4 functionals' (0/-1) levels span 0.08 eV, or 3% of HSE06's gap.", "states": [{"charge": 1, "method": "HSE06", "net_spin_μB": 0, "structure": "One As lies 0.39 Å inwards from a site of Se, with 3 Ga at 2.40 Å.", "Bader_charges_e": ["As -0.52"], "one_electron_levels_in_the_gap_eV": {"HSE06": ["0.64: empty, 34% on As, 34% on Ga, 33% on Se"], "r²SCAN+rVV10 with spin–orbit coupling": ["0.33 (×2): empty"]}, "charge_correction_eV": 0.74, "nearest_atoms": ["As 0.00 0.00 2.01", "Ga -1.98 1.14 1.29", "Ga 0.00 -2.29 1.29", "Ga 1.98 1.14 1.29", "Se 3.83 0.00 2.38", "Se 1.92 3.32 2.38", "Se 1.92 -3.32 2.38", "Se -1.92 -3.32 2.38", "Se -1.92 3.32 2.37", "Se -3.84 0.00 2.38", "Ga -1.91 1.10 -1.24", "Ga 0.00 -2.21 -1.24"]}, {"charge": 0, "method": "HSE06", "net_spin_μB": 1, "structure": "One As lies 0.20 Å inwards from a site of Se, with 3 Ga at 2.42 Å.", "largest_moments_μB": ["As 0.52"], "Bader_charges_e": ["As -0.59"], "one_electron_levels_in_the_gap_eV": {"HSE06": ["0.20: up, filled, 46% on Se, 36% on Ga, 19% on As", "0.01 (×2): down, filled, 61% on Se, 37% on Ga", "1.18: down, empty, 44% on As, 34% on Ga, 22% on Se"], "r²SCAN+rVV10 with spin–orbit coupling": ["0.01: filled", "0.19: filled", "0.74: empty"]}, "nearest_atoms": ["As 0.00 0.00 2.22", "Ga 0.00 -2.24 1.30", "Ga -1.94 1.12 1.30", "Ga 1.94 1.12 1.29", "Se 3.83 0.00 2.41", "Se 1.91 3.31 2.41", "Se -1.91 -3.31 2.41", "Se -1.91 3.31 2.41", "Se 1.91 -3.31 2.41", "Se -3.82 0.00 2.41"]}, {"charge": -1, "method": "HSE06", "net_spin_μB": 0, "structure": "One As lies 0.21 Å outwards from a site of Se, with 3 Ga at 2.42 Å.", "Bader_charges_e": ["As -0.65"], "one_electron_levels_in_the_gap_eV": {"HSE06": ["0.11 (×2): filled, 58% on Se, 38% on Ga", "0.48: filled, 37% on Ga, 36% on Se, 27% on As"], "r²SCAN+rVV10 with spin–orbit coupling": ["0.11 (×4): filled", "0.45 (×2): filled"]}, "charge_correction_eV": 0.74, "nearest_atoms": ["As 0.00 0.00 2.65", "Ga 0.00 -2.05 1.35", "Ga -1.77 1.02 1.35", "Ga 1.77 1.02 1.35", "Se -1.90 3.29 2.41", "Se 1.90 -3.29 2.41", "Se 3.80 0.00 2.41", "Se 1.90 3.29 2.41", "Se -1.90 -3.29 2.41", "Se -3.80 0.00 2.41"]}], "run_times": ["r²SCAN+rVV10 single point in our DFT code (48 atoms): 17 s on 4 vCPUs (AMD EPYC).", "r²SCAN+rVV10 rough relaxations of the search, up to eight in turn, in our DFT code, 16 runs (48 atoms): 46 to 1,474 s each on 4 vCPUs (AMD EPYC, Intel Xeon).", "relaxations with a learned potential, and not DFT (48 atoms): 8 s on one shared H100.", "relaxations with the learned potential PET-MAD, and not DFT (48 atoms): 95 s on 16 vCPUs (AMD EPYC).", "r²SCAN+rVV10 single point in our DFT code, 5 runs (144 atoms): 64 to 266 s each on 16 vCPUs (AMD EPYC, AMD EPYC 9755, Intel Xeon).", "r²SCAN+rVV10 relaxation in our DFT code, 7 runs (144 atoms): 106 to 828 s each on 16 vCPUs (AMD EPYC, Intel Xeon).", "HSE06 single point in our DFT code (144 atoms): 14 s on one H200.", "HSE06 relaxation in our DFT code, 7 runs (144 atoms): 15 to 29 s each on one H100.", "HSE06 search for a lower electronic state in our DFT code, 3 runs (144 atoms): 51 to 58 s each on one H100.", "r²SCAN+rVV10 search for a lower electronic state in our DFT code, 3 runs (144 atoms): 361 to 1,173 s each on 16 vCPUs (AMD EPYC, Intel Xeon).", "screened hybrid single point in our DFT code (144 atoms): 48 s on one H200.", "screened hybrid single point with a search for a lower electronic state in our DFT code, 3 runs (144 atoms): 72 to 162 s each on one H100.", "rev-vdW-DF2 single point in our DFT code (144 atoms): 47 s on 16 vCPUs (AMD EPYC).", "rev-vdW-DF2 relaxation with a search for a lower electronic state in our DFT code, 3 runs (144 atoms): 206 to 402 s each on 16 vCPUs (Intel Xeon).", "r²SCAN+rVV10 spin–orbit single point in our DFT code (144 atoms): 16 s on one H200.", "r²SCAN+rVV10 spin–orbit single point with a search for a lower electronic state in our DFT code, 3 runs (144 atoms): 19 to 50 s each on one H100."]}